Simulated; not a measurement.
{"formula": "LaAu7Zn5", "space_group": "Imm2", "property": "optical response and colour of a metal", "method": {"name": "r²SCAN", "program": "dft", "known_error": "In our tests on 21 metals, its reflectance near 633 nm missed the measured one by 4 percentage points in the median, but by 19 to 28 in copper, TiN and AuAl₂, and in an earlier test by 38 in VN."}, "notes": ["The spectrum is that of independent particles, without local fields or spin–orbit coupling. The free electrons' damping isn't calculated, but taken as 0.1 eV. The transitions between bands are smeared by 0.1 eV, and their lifetimes, which would smooth peaks and dips, are left out.", "A reflectance is a flat surface's at normal incidence, and the colour is that of its mirror reflection in daylight. They and ε are means over polarisations. The film is free-standing and has that mean ε, and the sunlight is AM1.5G. The sphere is far smaller than the wavelength, and a value for a range is a mean over photon energy.", "r²SCAN puts the filled d bands of Au too high, so any transitions from them begin too low, in a true metal by some tenths of an eV. r²SCAN misplaces the f levels of La, so the transitions from or to them are unreliable.", "The lowest plasmon is taken as the first energy at which ε₁ rises through zero with an ε₂ under 2, or under 5 if that zero is sharp. The strongest peak of energy loss can lie far higher. Over 8 eV ε₁ often grazes zero, so the plasmon can be many eV wide, and another zero could have counted. Its energy hasn't been tested against measurement."], "values": {"unscreened_plasma_energy_of_free_electrons_eV": 4.71, "least_unscreened_plasma_energy_over_polarisations_eV": 4.36, "polarisation_of_plasmon_and_onset": "along c", "lowest_plasmon_eV": 11.17, "interband_onset_eV": null, "reflectance_percent": {"450 nm": 63, "550 nm": 71, "633 nm": 72, "650 nm": 72}, "permittivity_at_633_nm": {"ε1": -16, "ε2": 19}, "interband_ε2": {"0.5 eV": 121, "0.75 eV": 88, "1 eV": 52, "1.25 eV": 40, "1.5 eV": 30, "2 eV": 18, "3 eV": 7.8, "5 eV": 5.8}, "plasmonic_quality_−ε1/ε2_at_633_nm": 0.85, "colour_CIELAB": {"L*": 87, "a*": -1, "b*": 6, "C*": 6}, "sunlight_absorbed_by_an_opaque_piece_percent": 28, "daylight_through_a_10_nm_film_percent": 25, "width_of_hyperbolic_range_eV": 0.0, "absorption_of_a_small_sphere_in_water_um2_per_um3": {"400 to 700 nm": 19, "700 to 1350 nm": 3.1}, "mean_interband_ε2_from_800_to_2500_nm": 62}, "structure": {"cell": {"a": 5.25, "b": 9.462, "c": 9.146}, "sites": [["La", "2a", 0, 0, 0], ["Au", "2a", 0, 0, 0.3362], ["Au", "2a", 0, 0, 0.6553], ["Au", "2b", 0, 0.5, 0.2797], ["Au", "4d", 0, 0.3023, 0.521], ["Au", "4d", 0, 0.3436, 0.0028], ["Zn", "2b", 0, 0.5, 0.7442], ["Zn", "8e", 0.247, 0.2496, 0.2634]], "relaxed_in": "r²SCAN", "starting_structure": "a calculated one from the Alexandria database"}, "ground_state": {"method": "r²SCAN", "program": "dft", "energy_above_hull_meV_per_atom": 20, "magnetic_order": "none"}, "notes_on_the_results": {"notes": ["The free electrons' plasma energy is 4.71 eV (4.4 along a, 4.6 along b and 5.2 along c). The plasmon is given for light polarised along c, where the crystal conducts best. With the transitions between bands, the lowest plasmon lies at 11.17 eV, where that polarisation's ε₁ rises through zero and ε₂, with the free electrons' part, is 1.8.", "For light polarised along c, the ε₂ of the transitions between bands is already over 1 at 0.3 eV, the lowest energy that is looked at, so no onset is given. A clear window, in which it stays under 1 just above the plasmon, is looked for only where the plasmon lies under 5 eV.", "At 633 nm, depending on the polarisation, it reflects 71% along a, 71% along b and 74% along c, a contrast of 3 points.", "The absorption of a small sphere of it in water has no strong, clear peak between 0.5 and 5 eV, but rises to 88 μm² per μm³ by 5 eV. The sphere's plasmon needs ε₁ near −3.5 and a small ε₂.", "From 7.61 eV to 8 eV, the highest that is looked at, ε₁ is negative for one polarisation and positive for another. But to count as hyperbolic it has to be larger in size than ε₂ in both, and no such range is 0.05 eV wide. Within that stretch it comes nearest at 7.92 eV, where ε is 0.17 + 2.9i along a, 0.15 + 3.2i along b and −0.14 + 3.4i along c."]}, "run_times": {"this_property": ["r²SCAN single point with independent-particle optics (13 atoms, 288 k-points, 144-point k-mesh for the optics, 183 bands, k·p interpolation between the k-points): 2.8 min on 4 vCPUs (AMD EPYC)."]}}